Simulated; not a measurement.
{"formula": "CaSnIrO6", "space_group": "P-31c", "property": "relaxed structure and formation energy", "method": {"name": "r²SCAN", "program": "dft", "known_error": "On oxides and halides in our tests, it missed measured formation enthalpies by 0.07 eV per atom and volumes by 1% on average. Its competing phases and elements may have used any of our builds. Put on one zero, their energies agreed within 0.13 meV per atom in nine of ten, but about one magnetic run in fifty ended in another state."}, "notes": ["A learned potential took the relaxation's first steps, and DFT finished it. No distortion of lower symmetry was looked for, except any that an order of spins or orbitals brings, so the crystal may be unstable against one.", "The values with spin–orbit coupling rest on a further run, with no atom moved and the spins started along c. All the others leave it out.", "The hull is built from a list of measured and predicted phases of these elements, in the same method. Most of those were relaxed by a learned potential and then loosely by DFT, which in a few left the potential's cell as it was.", "In our tests the cohesive energies of 22 transition metals missed by 0.4 eV per atom on average, and a compound carries its elements' errors in proportion.", "Our list of phases has no other structure of this formula, so none was compared.", "Its gap is called direct or indirect in the zone of the magnetic cell, which is twice as large as the crystal's primitive cell and folds its bands.", "The magnetic orders were compared without spin–orbit coupling, which is strong on Ir, and can change which is lowest.", "r²SCAN can choose the wrong magnetic order, or give one to a crystal that really has none."], "caution": "Some of these results are doubtful; see the notes after them.", "structure": {"cell": {"a": 5.291, "c": 9.866}, "sites": [["Ca", "2b", 0, 0, 0], ["Sn", "2c", "1/3", "2/3", 0.25], ["Ir", "2d", "2/3", "1/3", 0.25], ["O", "12i", 0.0196, 0.3752, 0.6412]], "relaxed_in": "r²SCAN", "before_relaxation": {"source": "a calculated one from the Alexandria database", "space_group": "P-31c", "cell": {"a": 5.362, "c": 9.996}, "sites": [["Ca", "2b", 0, 0, 0], ["Sn", "2c", "1/3", "2/3", 0.25], ["Ir", "2d", "2/3", "1/3", 0.25], ["O", "12i", 0.0199, 0.3749, 0.6408]]}}, "values": {"formation_energy_eV_per_atom": -1.68, "energy_above_hull_meV_per_atom": 42, "cohesive_energy_eV_per_atom": 4.96, "band_gap_eV": 0.65, "gap_is_direct": false, "least_direct_gap_eV": 0.73, "density_g_per_cm3": 6.21, "volume_Å3_per_atom": 13.29, "magnetic_order": "antiferromagnetic", "net_moment_μB_per_formula_unit": 0.0, "formation_energy_with_spin_orbit_eV_per_atom": -1.687, "band_gap_with_spin_orbit_eV": 0.6, "dimensions_of_bonding": 3, "is_polar": false, "nearest_neighbours_Å": {"Ir–O": 1.93, "Sn–O": 2.07, "Ca–O": 2.38}, "neighbours": {"Ca": "6 O at 2.38 Å [CaO₆ octahedron]", "Sn": "6 O at 2.07 Å [SnO₆ octahedron, angles 77 to 95°]", "Ir": "6 O at 1.93 Å [IrO₆ octahedron, angles 84 to 92°]", "O": "1 Ir at 1.93 Å, 1 Sn at 2.07 Å (Ir–O–Sn 100°) and 1 Ca at 2.38 Å"}, "shortest_distances_of_other_pairs_Å": {"Sn–Ir": 3.06, "Ca–Sn": 3.93, "Ca–Ir": 3.93}, "lowest_mixture_of_other_formulas": [{"formula": "Ca2Ir2O7", "space_group": "Fd-3m", "share_of_atoms": 0.611, "formation_energy_eV_per_atom": -1.795, "structure_is_from": "Alexandria"}, {"formula": "SnO2", "space_group": "P4_2/mnm", "share_of_atoms": 0.333, "formation_energy_eV_per_atom": -1.869, "structure_is_from": "the Materials Project"}, {"formula": "O2", "space_group": "C2/m", "share_of_atoms": 0.056, "formation_energy_eV_per_atom": -0.028, "structure_is_from": "the Materials Project"}], "energy_above_that_mixture_meV_per_atom": 42}, "notes_on_the_results": {"notes": ["Through its 6 O, Ca shares corners with 6 Sn and 6 Ir. Through its 6 O, Sn shares edges with 3 Ir, and corners with 6 Ca. Through its 6 O, Ir shares edges with 3 Sn, and corners with 6 Ca.", "The formation energy is relative to fcc Ca, grey Sn, fcc Ir and O₂ molecules.", "The magnetic order is undecided, since the states that were compared may fill their orbitals differently.", "Without a U, the gap in r²SCAN of a compound with moments on an open d shell can be several times too narrow."]}, "run_times": {"relaxation_and_ground_state": ["The learned potential PET-MAD, first guess at the structure, which DFT may not use (18 atoms): 15 s on 4 vCPUs (AMD EPYC).", "r²SCAN single point, 6 runs (18 atoms): from 9 s (75 k-points, light settings) to 20 s (75 k-points, spin-polarised, light settings) on 4 vCPUs (AMD EPYC), summing to 95 s.", "r²SCAN single point, 7 runs (spin-polarised): from 11 s (36 atoms, 48 k-points, light settings) to 31 s (36 atoms, 90 k-points) on 16 vCPUs (AMD EPYC), summing to 2.0 min.", "r²SCAN relaxation, 2 runs (spin-polarised): 12 s (18 atoms, 75 k-points, 6 steps) and 27 s (36 atoms, 54 k-points, 5 steps) on 16 vCPUs (AMD EPYC).", "r²SCAN single point with band energies, 3 runs (36 atoms, spin-polarised): from 22 s (24 k-points, bands at 12 k-points) to 2.0 min (90 k-points, bands at 95 k-points) on 16 vCPUs (AMD EPYC), summing to 3.1 min.", "r²SCAN+SOC single point with band energies (36 atoms, 24 k-points, bands at 12 k-points): 4.6 min on 16 vCPUs (AMD EPYC).", "Together these used 2.9 vCPU-hours."]}}